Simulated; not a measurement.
{"formula": "Nb3MoO8", "space_group": "Cm", "property": "spontaneous polarisation and its reversal", "method": {"name": "r²SCAN+U (U = 2.7 eV on Mo), with a search for a non-polar structure from which the Berry phase could be followed, at 0 K", "program": "The DFT code, with our own scripts for that search", "known_error": "The error of these figures isn't known, since our tests against measurement counted no such run."}, "notes": ["Of five far references that were found, DFT was given only the two that a learned potential, PET-OMat, chose after relaxing each itself. No value here is the potential's.", "The search can miss a real ferroelectric, as in our tests it did NaNO₂, which reverses by turning its groups.", "The remaining notes are on the crystal's structure and ground state.", "The gap in r²SCAN+U may be too narrow, but a U on Mo or W can also open a gap in a crystal that is really a metal.", "r²SCAN+U can choose the wrong magnetic order, or give one to a crystal that really has none."], "caution": "Some of these results are doubtful; see the notes after them.", "structure": {"cell": {"a": 12.698, "b": 4.034, "c": 6.819, "beta": 107.48}, "sites": [["Nb", "2a", 0, 0, 0], ["Nb", "2a", 0.097, 0, 0.5804], ["Nb", "2a", 0.3037, 0, 0.0141], ["Mo", "2a", 0.4032, 0, 0.6029], ["O", "2a", 0.0596, 0, 0.2875], ["O", "2a", 0.143, 0, 0.9359], ["O", "2a", 0.2506, 0, 0.6647], ["O", "2a", 0.3416, 0, 0.2897], ["O", "2a", 0.4592, 0, 0.9453], ["O", "2a", 0.5668, 0, 0.5879], ["O", "2a", 0.8321, 0, 0.9772], ["O", "2a", 0.9449, 0, 0.6518]], "relaxed_in": "r²SCAN+U (U = 2.7 eV on Mo)", "starting_structure": "a calculated one from the Alexandria database"}, "values": {"spontaneous_polarisation_μC_per_cm2": null, "switching_barrier_upper_bound_meV_per_atom": null, "polar_well_depth_upper_bound_meV_per_atom": null, "ideal_switching_field_upper_bound_MV_per_cm": null}, "ground_state": {"method": "r²SCAN+U", "program": "dft", "energy_above_hull_meV_per_atom": 108, "magnetic_order": "antiferromagnetic", "kind_of_order_is_decided_in_this_method": false}, "notes_on_the_results": {"notes": ["This run failed a check, so its figures are only in these notes, as calculated, and aren't given as values. The non-polar structure that was found is so distant that, without a firm path to it, it says little of the polar well.", "No polarisation or barrier is given. The reference is a non-polar structure halfway to the reversed crystal, but it came out with no gap, or one under 0.15 eV, which in a magnet may be a failing of the calculation. Each atom is taken straight to a nearby place of its kind in the reversed copy, so routes on which a group turns far, and most on which layers slide, aren't tried.", "Relaxed with its symmetry held, the reference has space group P2/m, and came out 58.4 meV per atom above the crystal.", "With its own axes and origin, it has a = 6.288 Å, b = 3.864 Å, c = 6.558 Å and beta = 105.35°, with Nb at 1a (0, 0, 0), Nb at 2m (0.3781, 0, 0.7368), Mo at 1f (0, 0.5, 0.5), O at 1b (0, 0.5, 0), O at 1g (0.5, 0, 0.5), O at 2m (0.0316, 0, 0.6962), O at 2m (0.332, 0, 0.0642) and O at 2n (0.3283, 0.5, 0.7176).", "Another reference, in space group P2/m, lies 260 meV per atom above the crystal. It gives no polarisation, since it came out with no gap, or one under 0.15 eV, which in a magnet may be a failing of the calculation.", "The calculations for the lowest reference didn't settle, so no depth is given for the polar well.", "The search found only far references, which take a large shear, or a shift of over 1.2 Å for some atom or 0.56 Å as a root mean square. A real crystal may well not switch by so long a route.", "With a U this crystal's electrons have several states, which weren't searched again in the reference. That could therefore lie lower, so its energy, the well's depth and the field aren't given as values. Where a reference slides back into the crystal, it is relaxed again from a symmetric filling of the orbitals, which can leave it tens of meV per atom too high.", "The remaining notes are on the crystal's structure and ground state.", "Started from a learned potential's guess instead, DFT relaxes the crystal into another form, with space group P1 and 13.73 Å³ per atom, which is 19 meV per atom lower, and which the energy above the hull doesn't count.", "The lowest calculated mixture of competing phases rests on the fitted energy of Mo, with which that metal's compounds are usually off by 0.1 eV for each of its atoms, and seldom by over 0.3. Alloys and other metal-rich compounds of Mo are left out in r²SCAN+U, and one of them might lower the mixture.", "In its magnetic order, a distortion strains the crystal by up to 0.2% and shifts atoms by up to 0.02 Å, which is averaged out in the structure that is given."]}, "run_times": {"this_property": ["The learned potential PET-OMat, screening of polarisation-switching paths (24 atoms, 5 paths): 34 s on 4 vCPUs (Intel Xeon).", "r²SCAN+U relaxation, 5 runs (24 atoms, spin-polarised): from 52 s (150 k-points, 7 steps) to 1.8 min (64 k-points, 20 steps) on 16 vCPUs (AMD EPYC), summing to 7.4 min.", "r²SCAN+U single point, 2 runs (24 atoms, spin-polarised): 51 s (300 k-points) and 67 s (336 k-points) on 16 vCPUs (AMD EPYC).", "Together these used 2.5 vCPU-hours."]}}